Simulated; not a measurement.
{"formula": "Sc5Ge2Te2", "space_group": "Cmce", "property": "surface energy and work function", "of": {"face": "(0 0 1)", "termination": "half a plane of ScTe2, with Ge at 1.03 Å beneath it as cut"}, "method": {"name": "r²SCAN on a slab", "program": "dft", "known_error": "In our r²SCAN tests on four faces of Fe and Ni, work functions were 0.25 to 1.0 eV too low, and Fe's mean surface energy matched measurement; other magnets' are untested."}, "notes": ["The slab was started in the crystal's magnetic order, and no other was tried at the face.", "The surface stress is rough: in our test on one face of a metal, it went from 0.8 to 1.9 N/m with the mesh and the thickness.", "The moments are sizes, for each element's outermost atoms, however deep those lie. Each is within a sphere whose radius is about 0.4 of its atom's shortest bond, so a change in that bond at the face changes the value by that alone.", "The cut leaves half of one plane on each side, and a face that ends in a whole plane can have very different values.", "The slab is bare and stoichiometric. A learned potential (PET-OMat) chose its cut and starting positions, from which r²SCAN relaxed it. A reconstruction may have been missed, and no other thickness was tried.", "The values leave out spin–orbit coupling."], "caution": "The crystal's structure or ground state is in some doubt; see the notes after the results.", "structure": {"cell": {"a": 14.33, "b": 7.437, "c": 7.418}, "sites": [["Sc", "4a", 0, 0, 0], ["Sc", "16g", 0.123, 0.1594, 0.3377], ["Ge", "8f", 0, 0.1407, 0.6386], ["Te", "8d", 0.2052, 0, 0]], "relaxed_in": "r²SCAN", "starting_structure": "a calculated one from the Alexandria database", "slab": {"atoms": 72, "thickness_A": 14.8, "surface_cell": {"a": 7.44, "b": 14.33, "gamma": 90.0}}}, "values": {"surface_energy_J_per_m2": 1.06, "work_function_eV": 3.56, "tensile_surface_stress_averaged_over_directions_N_per_m": 0.3, "outer_atoms_move_out_from_slab_middle_A": {"Sc": -0.1, "Te": 0.07}, "moment_within_spheres_of_topmost_atoms_μB": {"Sc": 0.42}, "their_moment_within_spheres_in_the_crystal_μB": {"Sc": 0.38}}, "ground_state": {"method": "r²SCAN", "program": "dft", "energy_above_hull_meV_per_atom": 30, "magnetic_order": "ferromagnetic", "kind_of_order_is_decided_in_this_method": false}, "notes_on_the_results": {"notes": ["The cut breaks 11.3 Sc–Ge (2.85 to 2.88 Å), 11.3 Sc–Sc (3.28 to 3.38 Å) and 11.3 Sc–Te (2.99 to 3.04 Å) bonds per nm², for the two new faces together.", "Another cut of this face gives 1.12 J/m².", "The remaining notes are on the crystal's structure and ground state.", "The magnetic order is undecided, since the lowest states are too close to rank with confidence. DFT often gives a metal weak moments that the real one lacks, so this one's may not be real."]}, "run_times": {"this_property": ["The learned potential PET-OMat, first guess at the structure, which DFT may not use (18 atoms): 7 s on 4 vCPUs (AMD EPYC).", "The learned potential PET-OMat, screening and relaxations of candidate slabs, 3 runs (at most 96 atoms): from 44 s (1 face) to 3.2 min (14 faces) on 16 vCPUs, summing to 5.2 min.", "r²SCAN relaxation in a fixed cell, 5 runs (spin-polarised, cell with vacuum): from 75 s (36 atoms, 25 k-points, 4 steps) to 7.8 min (72 atoms, 15 k-points, 5 steps) on 16 vCPUs (AMD EPYC), summing to 19 min.", "r²SCAN single point, 10 runs (spin-polarised): from 84 s (18 atoms, 576 k-points) to 9.0 min (72 atoms, 28 k-points, cell with vacuum) on 16 vCPUs, summing to 39 min.", "Together these used 17 vCPU-hours.", "These runs were for 5 cuts of its faces together."]}}